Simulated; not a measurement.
{"formula": "Ba3Zn3Ga2", "space_group": "Cmcm", "property": "optical response and colour of a metal", "method": {"name": "r²SCAN", "program": "dft", "known_error": "In our tests on 21 metals, its reflectance near 633 nm missed the measured one by 4 percentage points in the median, but by 19 to 28 in copper, TiN and AuAl₂, and in an earlier test by 38 in VN."}, "notes": ["The spectrum is that of independent particles, without local fields or spin–orbit coupling. The free electrons' damping isn't calculated, but taken as 0.1 eV. The transitions between bands are smeared by 0.1 eV, and their lifetimes, which would smooth peaks and dips, are left out.", "A reflectance is a flat surface's at normal incidence, and the colour is that of its mirror reflection in daylight. They and ε are means over polarisations. The film is free-standing and has that mean ε, and the sunlight is AM1.5G. The sphere is far smaller than the wavelength, and a value for a range is a mean over photon energy. The dip is the lowest clear local minimum from 390 to 750 nm, and its place is only rough.", "The lowest plasmon is taken as the first energy at which ε₁ rises through zero with an ε₂ under 2, or under 5 if that zero is sharp. The strongest peak of energy loss can lie far higher. Over 8 eV ε₁ often grazes zero, so the plasmon can be many eV wide, and another zero could have counted. Its energy hasn't been tested against measurement."], "structure": {"cell": {"a": 4.455, "b": 12.671, "c": 16.476}, "sites": [["Ba", "4c", 0, 0.1347, 0.25], ["Ba", "8f", 0, 0.4352, 0.1023], ["Zn", "4c", 0, 0.8337, 0.25], ["Zn", "8f", 0, 0.1783, 0.0326], ["Ga", "8f", 0, 0.2783, 0.6051]], "relaxed_in": "r²SCAN", "starting_structure": "a calculated one from the Alexandria database"}, "values": {"unscreened_plasma_energy_of_free_electrons_eV": 2.78, "least_unscreened_plasma_energy_over_polarisations_eV": 1.74, "polarisation_of_plasmon_and_onset": "along a", "lowest_plasmon_eV": 9.67, "interband_onset_eV": null, "reflectance_percent": {"450 nm": 45, "550 nm": 47, "633 nm": 43, "650 nm": 44}, "permittivity_at_633_nm": {"ε1": 1.9, "ε2": 12}, "dip_in_reflectance": {"wavelength_nm": 620, "reflectance_percent": 43}, "interband_ε2": {"0.5 eV": 44, "0.75 eV": 29, "1 eV": 25, "1.25 eV": 21, "1.5 eV": 18, "2 eV": 12, "3 eV": 12, "5 eV": 4.7}, "colour_CIELAB": {"L*": 73, "a*": -3, "b*": 0, "C*": 3}, "sunlight_absorbed_by_an_opaque_piece_percent": 48, "daylight_through_a_10_nm_film_percent": 32, "width_of_hyperbolic_range_eV": 0.0, "absorption_of_a_small_sphere_in_water_um2_per_um3": {"400 to 700 nm": 19, "700 to 1350 nm": 7.8}, "mean_interband_ε2_from_800_to_2500_nm": 26}, "ground_state": {"method": "r²SCAN", "program": "dft", "energy_above_hull_meV_per_atom": 41, "magnetic_order": "none"}, "notes_on_the_results": {"notes": ["The free electrons' plasma energy is 2.78 eV (3.5 along a, 1.7 along b and 2.9 along c). The plasmon is given for light polarised along a, where the crystal conducts best. That polarisation's ε₁ first rises through zero at 2.01 eV, but with an ε₂ of 12 that is too damped to count as a plasmon. The lowest zero that is sharp, or has little loss, is the plasmon at 9.67 eV.", "For light polarised along a, the ε₂ of the transitions between bands is already over 1 at 0.3 eV, the lowest energy that is looked at, so no onset is given. A clear window, in which it stays under 1 just above the plasmon, is looked for only where the plasmon lies under 5 eV.", "At 633 nm, by axis, ε is −1.2 + 12i along a, 3.1 + 12i along b and 3.8 + 12i along c. Depending on the polarisation, it reflects 47% along a, 41% along b and 41% along c, a contrast of 6 points.", "The absorption of a small sphere of it in water has no strong, clear peak between 0.5 and 5 eV, but rises to 118 μm² per μm³ by 5 eV. The sphere's plasmon needs ε₁ near −3.5 and a small ε₂.", "From 2.18 eV to 3.18 eV, ε₁ is negative for one polarisation and positive for another, and that is the widest of several such stretches. But to count as hyperbolic it has to be larger in size than ε₂ in both, and no such range is 0.05 eV wide. Within that stretch it comes nearest at 2.44 eV, where ε is −3.5 + 12i along a, 3.5 + 11i along b and 0.06 + 15i along c."]}, "run_times": {"this_property": ["r²SCAN single point with independent-particle optics (16 atoms, 180 k-points, 251 bands, k·p interpolation between the k-points): 88 s on 16 vCPUs (AMD EPYC)."]}}